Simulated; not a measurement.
{"formula": "Ba2YCu4O8", "space_group": "Cmmm", "property": "the elastic constants, and the bulk, shear and Young's moduli", "method": {"name": "small strains, starting from the crystal as relaxed in optB86b-vdW", "program": "VASP 6.6.1", "run_in": "optB86b-vdW", "as_run": ["VASP strained the relaxed crystal, in optB86b-vdW."], "by_quantity": ["bulk modulus: optB86b-vdW, Hill's mean"], "in_general": "The cell is strained slightly along each independent direction, its atoms are relaxed, and the elastic constants are read from the stresses, in the ground state's own method and magnetic order. The moduli are Hill's means for a dense polycrystal at 0 K. They say how a perfect crystal gives at first, and nothing of when it yields or breaks. Our DFT code, VASP or ABINIT gives the forces and stresses, and our own scripts fit the constants to them. Outside our DFT code they also relax the atoms, and they correct VASP's stress for its cutoff."}, "notes": ["VASP strained the relaxed crystal, in optB86b-vdW."], "caution": "Some of these results are doubtful; see the notes after them.", "structure": {"cell": {"a": 3.887, "b": 27.012, "c": 3.838}, "sites": [["Ba", "4i", 0, 0.1359, 0], ["Y", "2a", 0, 0, 0], ["Cu", "4j", 0, 0.287, 0.5], ["Cu", "4j", 0, 0.438, 0.5], ["O", "4i", 0, 0.4476, 0], ["O", "4j", 0, 0.0527, 0.5], ["O", "4j", 0, 0.2172, 0.5], ["O", "4j", 0, 0.3552, 0.5]], "relaxed_in": "optB86b-vdW", "starting_structure": "a measured one from the Crystallography Open Database"}, "values": {"bulk_modulus_in_GPa": 117, "shear_modulus_in_GPa": 46, "Young's_modulus_in_GPa": 121}, "notes_on_the_results": {"notes": ["Elastic constants in GPa (atoms relaxed under strains of about 2%, x along a and y in the plane of a and b): C₁₁ = 259, C₁₂ = 80.0, C₁₃ = 110, C₂₂ = 158, C₂₃ = 58.4, C₃₃ = 189, C₄₄ = 15.8, C₅₅ = 74.6, C₆₆ = 54.8.", "A polycrystal, by Hill's mean: bulk modulus 117 GPa, shear modulus 45.6 GPa, Young's modulus 121 GPa, Poisson's ratio 0.33. The crystal is so anisotropic that the mean is only a rough guide, since Reuss's and Voigt's bounds put the shear modulus between 38.4 and 52.9 GPa.", "A strain moves atoms by up to 0.12 Å, so a constant may depend on the strain's size."]}, "run_times": {"this_calculation": ["The learned potential PET-OMat, finite-difference Hessian to precondition DFT's relaxation, 7 runs (15 atoms): 8 to 11 s each on 4 vCPUs, summing to 65 s.", "VASP, optB86b-vdW relaxation in a fixed cell for the elastic constants, 7 runs (15 atoms, 15×15×15 k-mesh): from 64 min (3 steps) to 3.3 h (4 steps) on 32 vCPUs, summing to 15 h.", "VASP, optB86b-vdW single point for the elastic constants (15 atoms, 15×15×15 k-mesh): 30 min on 32 vCPUs (AMD EPYC).", "Together these used 489 vCPU-hours."]}}